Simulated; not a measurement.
{"formula": "BaLaON", "space_group": "Pca2_1", "property": "second-order optical susceptibility", "method": {"name": "r²SCAN perturbation theory to third order, for the electrons at low frequency with the ions held", "program": "The DFT code, with our own scripts for the figures over directions", "known_error": "In our tests on CdTe, ZnGeP₂, GaAs and ZnO, whose gaps in r²SCAN are under 1.5 eV, the largest entries were 1.2, 1.2, 1.35 and 3.2 times those measured with infrared light (ZnO's by Zu et al., arXiv:2304.14532), and a smaller entry was far rougher."}, "notes": ["The response has local fields but no excitons, and keeps r²SCAN's own gap, which is about 1.4 eV on its k-mesh, though a mesh can miss the band edges.", "d is half of χ⁽²⁾, in Voigt's notation with x, y and z along a, b and c. Symmetry, and Kleinman's at low frequency, gives the entries that aren't listed, and all change sign in the inverted crystal.", "A powder's d is Kurtz and Perry's root mean square over orientations, which ignores phase matching. The largest d is a size, without its sign.", "The remaining notes are on the crystal's structure and ground state.", "The gap in r²SCAN is typically 20 to 30% too narrow, by our tests."], "structure": {"cell": {"a": 7.524, "b": 8.709, "c": 5.713}, "sites": [["Ba", "4a", 0.084, 0.1315, 0], ["La", "4a", 0.0858, 0.6177, -0.0078], ["O", "4a", 0.068, 0.1403, 0.5288], ["N", "4a", 0.095, 0.6073, 0.5669]], "relaxed_in": "r²SCAN", "starting_structure": "a calculated one from the Open Quantum Materials Database"}, "values": {"powder_d_pm_per_V": 11.9, "largest_d_with_pump_and_harmonic_polarised_alike_pm_per_V": 18.0, "light_polarised_for_that_d": "along c", "d_pm_per_V": {"d33": -18.0, "d31": 13.2, "d32": 10.5}, "refractive_indices_for_light_polarised": {"along a": 2.249, "along b": 2.185, "along c": 2.235}, "miller_ratio_pm_per_V": 0.195}, "ground_state": {"method": "r²SCAN", "program": "dft", "energy_above_hull_meV_per_atom": 52, "magnetic_order": "none"}, "notes_on_the_results": {"notes": ["Miller's ratio is the powder's d over the cube of the mean linear susceptibility. The run bounds its own numerical error at 0.01 pm/V in an entry of d."]}, "run_times": {"this_property": ["r²SCAN DFPT Raman tensors and χ⁽²⁾ with their ground state (16 atoms, 36 k-points, 175-point k-mesh for the density and further k-points of its own for the field's response): 3.5 min on 16 vCPUs (AMD EPYC)."]}}